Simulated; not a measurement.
{"formula": "CsICl6", "space_group": "C2/c", "property": "refractive index and optical absorption", "method": {"name": "r²SCAN+rVV10 by independent particles, moved to HSE06's gap, without excitons, local fields, phonons or spin–orbit coupling", "program": "dft", "known_error": "In our tests on 54 crystals with direct gaps over 1.2 eV, it missed the refractive index measured below the gap by 3% on average, while Abbe numbers were about a quarter too high, and absorption near the edge was often only half the measured."}, "notes": ["If p, d or f levels of I form a band edge, spin–orbit coupling mixes them, which can brighten a weak or forbidden transition, though not one that parity forbids.", "The onsets share the error of HSE06's gap. In our tests on 150 semiconductors to which it gave 1 to 4 eV, HSE06 missed the measured gap by 0.3 eV on average, and was up to about 1 eV too narrow in ionic ones.", "Coordinates of k are in the reciprocal axes of the conventional cell.", "The remaining notes are on the crystal's structure and ground state.", "The gap of a halide in r²SCAN+rVV10 is typically 25 to 35% too narrow, by our tests.", "With spin–orbit coupling a gap in r²SCAN+rVV10 is usually too narrow, so it needn't be nearer the real one than the gap without."], "caution": "Some of these results are doubtful; see the notes after them.", "structure": {"cell": {"a": 12.303, "b": 6.361, "c": 12.362, "beta": 101.4}, "sites": [["Cs", "4e", 0, 0.1044, 0.25], ["I", "4c", 0.25, 0.25, 0], ["Cl", "8f", 0.0727, 0.3936, 0.891], ["Cl", "8f", 0.1477, 0.0701, 0.5385], ["Cl", "8f", 0.2129, 0.4215, 0.1708]], "relaxed_in": "r²SCAN+rVV10", "starting_structure": "a guess, made by putting other elements into another crystal's structure, and relaxing or resizing it with learned potentials"}, "values": {"refractive_index_at_long_wavelengths": 2.23, "electronic_permittivity": 4.95, "refractive_index_at_589_nm": 2.44, "refractive_index_at_589_nm_by_polarisation": {"along b": 2.42, "at 36° from c": 2.44, "at 48° from a": 2.46}, "birefringence_at_long_wavelengths": 0.023, "birefringence_at_589_nm": 0.038, "abbe_number": 6.3, "onset_of_direct_absorption_at_1_per_μm_eV": 3.13, "onset_above_band_gap_eV": 0.13, "onset_of_direct_absorption_at_10_per_μm_eV": 3.19, "direct_absorption_at_589_nm_per_μm": 0, "efficiency_of_an_ideal_solar_cell_0.5_μm_thick_by_direct_absorption_percent": 3.0}, "ground_state": {"method": "r²SCAN+rVV10", "program": "dft", "energy_above_hull_meV_per_atom": 0, "magnetic_order": "none"}, "notes_on_the_results": {"notes": ["Every transition is moved up by 0.49 eV, which makes the least direct gap 3.13 eV, as in HSE06. The band gap in HSE06 is 3.00 eV, and without phonons nothing is absorbed between the two.", "The transition across r²SCAN+rVV10's least direct gap, at the zone-boundary point k = (1, 0, 0), is weak: its Kane energy 2|p|²/m is 0.88 eV, as a mean over polarisations. The first transition at that point whose mean Kane energy is 1 eV or more lies 0.23 eV higher. But absorption is strong just above that gap, so the transition across the least direct gap doesn't describe the edge.", "The polarisations' onsets lie close together: their spread, from where one reaches 1 per μm to where all do, is 0.07 eV.", "Up to 10 eV, the mean ε₂, smoothed by 0.1 eV, has peaks of 12 at 3.5 eV and 7.7 at 5.4 eV.", "Sunlight (AM1.5G) offers 1.9 mA/cm² above the band gap of 3.00 eV, of which a film 500 nm thick on a mirror, with no reflection at its front, absorbs 1.2 by direct transitions. With only the radiative loss of a perfect absorber with that gap, a film's efficiency would be 3.0%.", "Spin–orbit coupling, which is left out, narrows the least direct gap by 0.34 eV, and may move the onsets by as much. A solar cell's efficiency could be far from this one.", "The remaining notes are on the crystal's structure and ground state.", "Learned potentials relaxed some other structures of this formula and put them higher, and DFT didn't calculate them, so one may still be lower."]}, "run_times": {"this_property": ["HSE06 single point with band energies (16 atoms, 24 k-points, bands at 4 k-points): 38 s on 16 vCPUs (Intel Xeon).", "r²SCAN+rVV10 single point with independent-particle optics (16 atoms, 50 k-points, 152 bands, k·p interpolation between the k-points): 60 s on 16 vCPUs (Intel Xeon).", "r²SCAN+rVV10 single point with independent-particle optics (16 atoms, 50 k-points, 1 k-point for the optics, 36 empty bands): 17 s on 16 vCPUs (Intel Xeon).", "Together these used 31 vCPU-minutes."]}}